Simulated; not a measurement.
{"formula": "BaYCuFeO5", "space_group": "P4mm", "property": "band gap and magnetic moments under pressure", "method": {"name": "r²SCAN+U (U = 2.5 eV on Fe), from cells of slightly less and more volume with the shape and atoms relaxed, at 0 K", "program": "dft", "known_error": "In our tests of r²SCAN on nine mostly stiff crystals without moments, the gap's dE/d ln V was on average 1.0 eV from the measured one and its dE/dP 7 meV per GPa, though a soft crystal's error per GPa can be many times that, and those tests say nothing of a magnet's slopes."}, "notes": ["The remaining notes are on the crystal's structure and ground state.", "r²SCAN+U can choose the wrong magnetic order, or give one to a crystal that really has none."], "caution": "Some of these results are doubtful; see the notes after them.", "structure": {"cell": {"a": 3.859, "c": 7.779}, "sites": [["Ba", "1a", 0, 0, 0], ["Y", "1a", 0, 0, 0.4674], ["Cu", "1b", 0.5, 0.5, 0.2576], ["Fe", "1b", 0.5, 0.5, 0.7111], ["O", "1b", 0.5, 0.5, 0.949], ["O", "2c", 0.5, 0, 0.2803], ["O", "2c", 0.5, 0, 0.644]], "relaxed_in": "r²SCAN+U (U = 2.5 eV on Fe)", "starting_structure": "a calculated one from the Materials Project"}, "values": {"gap_slope_with_pressure_meV_per_GPa": 4.5, "gap_slope_with_log_volume_eV": -0.47, "least_direct_gap_slope_with_log_volume_eV": null, "log_moment_slope_with_log_volume": 0.12, "hydrostatic_bulk_modulus_GPa": 105}, "ground_state": {"method": "r²SCAN+U", "program": "dft", "energy_above_hull_meV_per_atom": 0, "band_gap_eV": 0.45, "magnetic_order": "antiferromagnetic"}, "notes_on_the_results": {"notes": ["With 2% less and more volume (steps of 0.02 in ln V), and the shape and atoms relaxed, in the same magnetic order, the pressure changes by +2.29 and −1.92 GPa, which is a bulk modulus of 105 GPa. Each 1% of volume changes a by 0.12% and c by 0.76%.", "The r²SCAN+U gap changes by +9 meV when squeezed and by −10 meV when stretched, so dE/d ln V is −0.47 eV and dE/dP is 4.5 meV per GPa.", "The least direct gap changes by −50 meV when squeezed and by +37 meV when stretched. Those make no single slope. The squeezed side alone gives a dE/d ln V of 2.50 eV and the stretched side 1.84, and neither counts as a result.", "The integral of the spin density's size, which is 0.58 μB per atom, changes by −0.25% when squeezed and by +0.22% when stretched, so d ln m/d ln V is 0.12.", "A slope of under 1 eV in the volume is within the method's error, so even its sign is unsure.", "The remaining notes are on the crystal's structure and ground state.", "The crystal has moments on Cu, which has no U, and in our tests on such compounds the gap in r²SCAN+U was typically a third of HSE06's."]}, "run_times": {"this_property": ["r²SCAN+U relaxation in a fixed cell, 7 runs (18 atoms, 200 k-points, spin-polarised): from 23 s (1 step) to 50 s (6 steps) on 16 vCPUs (AMD EPYC), summing to 4.2 min.", "r²SCAN+U single point with band energies, 3 runs (18 atoms, 200 k-points, spin-polarised): from 19 s (bands at 20 k-points) to 25 s (bands at 31 k-points) on 16 vCPUs (AMD EPYC), summing to 67 s.", "Together these used 85 vCPU-minutes."]}}